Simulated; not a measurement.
{"material": "amorphous Nb₀.₈Y₀.₂O₂.₃ on 4H-SiC", "family": "amorphous insulators on GaN and silicon carbide", "design": {"channel": "4H-SiC", "host": "Nb", "guest": "Y", "share": 0.2, "nitrogen": 0}, "what": "one periodic stack of amorphous Nb₀.₈Y₀.₂O₂.₃ and 4H-SiC(0001), with two interfaces", "formula": "Nb24Y6C120H24O81Si120", "method": "Quenched from the melt with the learned potential PET-MAD, and partly relaxed in r²SCAN with the channel's inner planes held. The barriers use this stack's line-up, HSE06 edges for the channel, and dielectric-dependent PBE0 edges for the vibrating glass. The channel is two mirrored halves, whose backs are capped with hydrogen and face each other across a gap.", "check_against_measurements": {"summary": "Barriers for holes were compared with 18 photoemission values from three groups, mostly of simple oxides on GaN. A change of insulator within one group's values was 0.63 eV off, against 1.03 eV for predicting no change, but among the metal oxides alone it was hardly better than predicting no change. Barriers for electrons failed the same check (1.6 eV off, no better than no change), and oxynitrides, the interface's own dipole and the other properties are unchecked.", "properties": {"barrier for holes": {"bar": "missed, with an error in a change of 0.63 eV, where 0.5 was allowed and predicting no change gives 1.03", "least_change_taken_as_resolved": "0.65 eV"}}, "failed": {"barrier for electrons": "an error in a change of 1.63 eV, against a bar of 0.50 and 1.60 for predicting no change"}}, "known_limit": "Against 12 measured cases on GaN and SiC, ten of this method's conduction edges were within about 0.8 eV, as often high as low. MgO's was about 3 eV too low, and that of an oxide of Al and Ti 1.5 eV too high. So a change in the barrier for electrons between insulators was no better than predicting none.", "caveats": ["By our own rule, a cell is partly crystallised if its cations' strongest Bragg peak is over half a perfect crystal's. Glassy ones have 0.15 to 0.4 of it, and some lie between.", "The hybrid's gaps of these glasses can miss those of real films by about 2 eV either way. Silica's is 9.9 eV against a measured 8.9 (Afanas'ev and Stesmans, 2000), and MgO's barriers on GaN are 2.3 eV for holes and 0.1 for electrons, against a measured 1.2 and 2.8 (Supardan and colleagues, 2019)."], "quench_ps": 13.8, "partly_crystallised": false, "strongest_bragg_peak_of_the_cations": 0.369, "barriers_ev": {"electrons": 0.064, "holes": 2.102}, "r2scan_gap_at_one_k_point_ev": 0.735, "largest_force_left_ev_angstrom": 0.169, "structure_from_learned_potential": {"lattice_angstrom": [[9.228, 5.328, 0.0], [-9.228, 5.328, 0.0], [0.0, 0.0, 49.948]], "sites_fractional": [["Si", 0.0003, 0.5025, 0.551], ["Si", 0.1659, 0.8362, 0.5487], ["Si", 0.9979, 0.0027, 0.548], ["Si", 0.1702, 0.3384, 0.5514], ["Si", 0.3406, 0.6734, 0.551], ["Si", 0.3336, 0.1702, 0.5508], ["Si", 0.5026, 0.5033, 0.55], ["Si", 0.6686, 0.839, 0.5489], ["Si", 0.5006, 0.0036, 0.547], ["Si", 0.6664, 0.3347, 0.5469], ["Si", 0.8336, 0.6676, 0.5495], ["Si", 0.8337, 0.1694, 0.5477], ["C", 0.1693, 0.6689, 0.5379], ["C", 0.3324, 0.0027, 0.5365], ["C", 0.167, 0.1702, 0.5371], ["C", 0.3352, 0.5041, 0.5373], ["C", 0.5018, 0.8368, 0.536], ["C", 0.4998, 0.3353, 0.5362], ["C", 0.6688, 0.6708, 0.5369], ["C", 0.8329, 0.0031, 0.5353], ["C", 0.6677, 0.1693, 0.5348], ["C", 0.835, 0.5026, 0.5363], ["C", 0.9988, 0.8346, 0.5363], ["C", 0.0028, 0.3371, 0.5373], ["Si", 0.1673, 0.6666, 0.4992], ["Si", 0.3328, 0.0006, 0.4985], ["Si", 0.167, 0.1679, 0.499], ["Si", 0.3333, 0.5006, 0.4992], ["Si", 0.5, 0.8332, 0.4984], ["Si", 0.4994, 0.3336, 0.4986], ["Si", 0.667, 0.6672, 0.4988], ["Si", 0.8331, 0.0004, 0.498], ["Si", 0.6669, 0.1671, 0.4977], ["Si", 0.8339, 0.5007, 0.4985], ["Si", 0.9994, 0.8332, 0.4984], ["Si", 0.0011, 0.3344, 0.499], ["C", 0.1667, 0.5, 0.4857], ["C", 0.3333, 0.8333, 0.4857], ["C", 0.1667, 1.0, 0.4857], ["C", 0.3333, 0.3333, 0.4857], ["C", 0.5, 0.6667, 0.4857], ["C", 0.5, 0.1667, 0.4857], ["C", 0.6667, 0.5, 0.4857], ["C", 0.8333, 0.8333, 0.4857], ["C", 0.6667, 1.0, 0.4857], ["C", 0.8333, 0.3333, 0.4857], ["C", 0.0, 0.6667, 0.4857], ["C", 0.0, 0.1667, 0.4857], ["Si", 0.1667, 0.5, 0.4478], ["Si", 0.3333, 0.8333, 0.4478], ["Si", 0.1667, 1.0, 0.4478], ["Si", 0.3333, 0.3333, 0.4478], ["Si", 0.5, 0.6667, 0.4478], ["Si", 0.5, 0.1667, 0.4478], ["Si", 0.6667, 0.5, 0.4478], ["Si", 0.8333, 0.8333, 0.4478], ["Si", 0.6667, 1.0, 0.4478], ["Si", 0.8333, 0.3333, 0.4478], ["Si", 0.0, 0.6667, 0.4478], ["Si", 0.0, 0.1667, 0.4478], ["C", 0.1667, 0.6667, 0.4352], ["C", 0.3333, 0.0, 0.4352], ["C", 0.1667, 0.1667, 0.4352], ["C", 0.3333, 0.5, 0.4352], ["C", 0.5, 0.8333, 0.4352], ["C", 0.5, 0.3333, 0.4352], ["C", 0.6667, 0.6667, 0.4352], ["C", 0.8333, 0.0, 0.4352], ["C", 0.6667, 0.1667, 0.4352], ["C", 0.8333, 0.5, 0.4352], ["C", 0.0, 0.8333, 0.4352], ["C", 0.0, 0.3333, 0.4352], ["Si", 0.1667, 0.6667, 0.3974], ["Si", 0.3333, 0.0, 0.3974], ["Si", 0.1667, 0.1667, 0.3974], ["Si", 0.3333, 0.5, 0.3974], ["Si", 0.5, 0.8333, 0.3974], ["Si", 0.5, 0.3333, 0.3974], ["Si", 0.6667, 0.6667, 0.3974], ["Si", 0.8333, 0.0, 0.3974], ["Si", 0.6667, 0.1667, 0.3974], ["Si", 0.8333, 0.5, 0.3974], ["Si", 0.0, 0.8333, 0.3974], ["Si", 0.0, 0.3333, 0.3974], ["C", 1.0, 0.5, 0.3849], ["C", 0.1667, 0.8333, 0.3849], ["C", 0.0, 0.0, 0.3849], ["C", 0.1667, 0.3333, 0.3849], ["C", 0.3333, 0.6667, 0.3849], ["C", 0.3333, 0.1667, 0.3849], ["C", 0.5, 0.5, 0.3849], ["C", 0.6667, 0.8333, 0.3849], ["C", 0.5, 1.0, 0.3849], ["C", 0.6667, 0.3333, 0.3849], ["C", 0.8333, 0.6667, 0.3849], ["C", 0.8333, 0.1667, 0.3849], ["Si", 1.0, 0.5, 0.347], ["Si", 0.1667, 0.8333, 0.347], ["Si", 0.0, 0.0, 0.347], ["Si", 0.1667, 0.3333, 0.347], ["Si", 0.3333, 0.6667, 0.347], ["Si", 0.3333, 0.1667, 0.347], ["Si", 0.5, 0.5, 0.347], ["Si", 0.6667, 0.8333, 0.347], ["Si", 0.5, 1.0, 0.347], ["Si", 0.6667, 0.3333, 0.347], ["Si", 0.8333, 0.6667, 0.347], ["Si", 0.8333, 0.1667, 0.347], ["C", 0.1667, 0.6667, 0.3344], ["C", 0.3333, 0.0, 0.3344], ["C", 0.1667, 0.1667, 0.3344], ["C", 0.3333, 0.5, 0.3344], ["C", 0.5, 0.8333, 0.3344], ["C", 0.5, 0.3333, 0.3344], ["C", 0.6667, 0.6667, 0.3344], ["C", 0.8333, 0.0, 0.3344], ["C", 0.6667, 0.1667, 0.3344], ["C", 0.8333, 0.5, 0.3344], ["C", 0.0, 0.8333, 0.3344], ["C", 0.0, 0.3333, 0.3344], ["H", 0.1667, 0.6667, 0.313], ["H", 0.3333, 0.0, 0.313], ["H", 0.1667, 0.1667, 0.313], ["H", 0.3333, 0.5, 0.313], ["H", 0.5, 0.8333, 0.313], ["H", 0.5, 0.3333, 0.313], ["H", 0.6667, 0.6667, 0.313], ["H", 0.8333, 0.0, 0.313], ["H", 0.6667, 0.1667, 0.313], ["H", 0.8333, 0.5, 0.313], ["H", 0.0, 0.8333, 0.313], ["H", 0.0, 0.3333, 0.313], ["Si", 0.0021, 0.5018, 0.9996], ["Si", 0.1656, 0.8308, 1.0], ["Si", 0.0001, 0.0001, 0.0011], ["Si", 0.171, 0.3367, 0.9969], ["Si", 0.3361, 0.6669, 0.0007], ["Si", 0.333, 0.1657, 0.9996], ["Si", 0.4987, 0.5023, 1.0], ["Si", 0.6691, 0.837, 0.0008], ["Si", 0.5023, 0.0042, 0.0002], ["Si", 0.6664, 0.3375, 0.0008], ["Si", 0.8337, 0.6687, 0.001], ["Si", 0.8355, 0.1693, 0.0013], ["C", 0.1688, 0.6669, 0.0125], ["C", 0.3332, 0.999, 0.012], ["C", 0.1675, 0.1668, 0.0117], ["C", 0.3356, 0.5021, 0.0129], ["C", 0.5023, 0.8373, 0.0124], ["C", 0.4982, 0.3348, 0.0123], ["C", 0.6668, 0.6686, 0.0126], ["C", 0.8342, 0.0017, 0.0133], ["C", 0.6675, 0.1705, 0.0127], ["C", 0.8344, 0.502, 0.0125], ["C", 0.0008, 0.8333, 0.013], ["C", 0.0021, 0.3356, 0.0118], ["Si", 0.167, 0.6663, 0.0503], ["Si", 0.3331, 0.9996, 0.0502], ["Si", 0.1671, 0.1672, 0.0498], ["Si", 0.3334, 0.4999, 0.0503], ["Si", 0.5003, 0.834, 0.0504], ["Si", 0.4991, 0.3336, 0.0503], ["Si", 0.6664, 0.6669, 0.0505], ["Si", 0.8336, 0.0003, 0.0508], ["Si", 0.6668, 0.1675, 0.0506], ["Si", 0.8337, 0.5002, 0.0505], ["Si", 0.0003, 0.8333, 0.0507], ["Si", 0.0011, 0.3341, 0.0498], ["C", 0.1667, 0.5, 0.0629], ["C", 0.3333, 0.8333, 0.0629], ["C", 0.1667, 1.0, 0.0629], ["C", 0.3333, 0.3333, 0.0629], ["C", 0.5, 0.6667, 0.0629], ["C", 0.5, 0.1667, 0.0629], ["C", 0.6667, 0.5, 0.0629], ["C", 0.8333, 0.8333, 0.0629], ["C", 0.6667, 1.0, 0.0629], ["C", 0.8333, 0.3333, 0.0629], ["C", 0.0, 0.6667, 0.0629], ["C", 0.0, 0.1667, 0.0629], ["Si", 0.1667, 0.5, 0.1008], ["Si", 0.3333, 0.8333, 0.1008], ["Si", 0.1667, 1.0, 0.1008], ["Si", 0.3333, 0.3333, 0.1008], ["Si", 0.5, 0.6667, 0.1008], ["Si", 0.5, 0.1667, 0.1008], ["Si", 0.6667, 0.5, 0.1008], ["Si", 0.8333, 0.8333, 0.1008], ["Si", 0.6667, 1.0, 0.1008], ["Si", 0.8333, 0.3333, 0.1008], ["Si", 0.0, 0.6667, 0.1008], ["Si", 0.0, 0.1667, 0.1008], ["C", 0.1667, 0.6667, 0.1134], ["C", 0.3333, 0.0, 0.1134], ["C", 0.1667, 0.1667, 0.1134], ["C", 0.3333, 0.5, 0.1134], ["C", 0.5, 0.8333, 0.1134], ["C", 0.5, 0.3333, 0.1134], ["C", 0.6667, 0.6667, 0.1134], ["C", 0.8333, 0.0, 0.1134], ["C", 0.6667, 0.1667, 0.1134], ["C", 0.8333, 0.5, 0.1134], ["C", 0.0, 0.8333, 0.1134], ["C", 0.0, 0.3333, 0.1134], ["Si", 0.1667, 0.6667, 0.1512], ["Si", 0.3333, 0.0, 0.1512], ["Si", 0.1667, 0.1667, 0.1512], ["Si", 0.3333, 0.5, 0.1512], ["Si", 0.5, 0.8333, 0.1512], ["Si", 0.5, 0.3333, 0.1512], ["Si", 0.6667, 0.6667, 0.1512], ["Si", 0.8333, 0.0, 0.1512], ["Si", 0.6667, 0.1667, 0.1512], ["Si", 0.8333, 0.5, 0.1512], ["Si", 0.0, 0.8333, 0.1512], ["Si", 0.0, 0.3333, 0.1512], ["C", 1.0, 0.5, 0.1637], ["C", 0.1667, 0.8333, 0.1637], ["C", 0.0, 0.0, 0.1637], ["C", 0.1667, 0.3333, 0.1637], ["C", 0.3333, 0.6667, 0.1637], ["C", 0.3333, 0.1667, 0.1637], ["C", 0.5, 0.5, 0.1637], ["C", 0.6667, 0.8333, 0.1637], ["C", 0.5, 1.0, 0.1637], ["C", 0.6667, 0.3333, 0.1637], ["C", 0.8333, 0.6667, 0.1637], ["C", 0.8333, 0.1667, 0.1637], ["Si", 1.0, 0.5, 0.2016], ["Si", 0.1667, 0.8333, 0.2016], ["Si", 0.0, 0.0, 0.2016], ["Si", 0.1667, 0.3333, 0.2016], ["Si", 0.3333, 0.6667, 0.2016], ["Si", 0.3333, 0.1667, 0.2016], ["Si", 0.5, 0.5, 0.2016], ["Si", 0.6667, 0.8333, 0.2016], ["Si", 0.5, 1.0, 0.2016], ["Si", 0.6667, 0.3333, 0.2016], ["Si", 0.8333, 0.6667, 0.2016], ["Si", 0.8333, 0.1667, 0.2016], ["C", 0.1667, 0.6667, 0.2143], ["C", 0.3333, 0.0, 0.2143], ["C", 0.1667, 0.1667, 0.2143], ["C", 0.3333, 0.5, 0.2143], ["C", 0.5, 0.8333, 0.2143], ["C", 0.5, 0.3333, 0.2143], ["C", 0.6667, 0.6667, 0.2143], ["C", 0.8333, 0.0, 0.2143], ["C", 0.6667, 0.1667, 0.2143], ["C", 0.8333, 0.5, 0.2143], ["C", 0.0, 0.8333, 0.2143], ["C", 0.0, 0.3333, 0.2143], ["H", 0.1667, 0.6667, 0.2357], ["H", 0.3333, 0.0, 0.2357], ["H", 0.1667, 0.1667, 0.2357], ["H", 0.3333, 0.5, 0.2357], ["H", 0.5, 0.8333, 0.2357], ["H", 0.5, 0.3333, 0.2357], ["H", 0.6667, 0.6667, 0.2357], ["H", 0.8333, 0.0, 0.2357], ["H", 0.6667, 0.1667, 0.2357], ["H", 0.8333, 0.5, 0.2357], ["H", 0.0, 0.8333, 0.2357], ["H", 0.0, 0.3333, 0.2357], ["O", 0.3694, 0.6954, 0.5835], ["O", 0.8976, 0.808, 0.8285], ["O", 0.5156, 0.0216, 0.5798], ["Nb", 0.5098, 0.7351, 0.614], ["O", 0.0723, 0.0705, 0.6838], ["Nb", 0.0594, 0.8055, 0.6149], ["O", 0.9515, 0.2414, 0.759], ["O", 0.5665, 0.4992, 0.734], ["O", 0.8185, 0.1523, 0.9686], ["O", 0.5188, 0.3255, 0.9226], ["O", 0.5191, 0.1426, 0.6291], ["O", 0.1366, 0.5659, 0.6491], ["Y", 0.0475, 0.7182, 0.7381], ["O", 0.2119, 0.9316, 0.8223], ["O", 0.3339, 0.1792, 0.5828], ["O", 0.827, 0.9899, 0.9233], ["Y", 0.235, 0.013, 0.701], ["Y", 0.3646, 0.3441, 0.6115], ["O", 0.8346, 0.0135, 0.7245], ["O", 0.6075, 0.4304, 0.6277], ["O", 0.355, 0.6716, 0.9678], ["O", 0.7527, 0.7179, 0.694], ["O", 0.9777, 0.9753, 0.9685], ["O", 0.4159, 0.561, 0.6277], ["O", 0.3093, 0.3413, 0.7054], ["O", 0.8057, 0.9742, 0.6679], ["O", 0.6952, 0.7842, 0.6271], ["O", 0.4176, 0.0012, 0.6801], ["Nb", 0.8854, 0.9241, 0.7004], ["O", 0.6494, 0.1557, 0.9239], ["O", 0.5089, 0.5057, 0.5821], ["O", 0.8525, 0.5345, 0.721], ["O", 0.1146, 0.5825, 0.7614], ["O", 0.4299, 0.1821, 0.7269], ["Nb", 0.2418, 0.7364, 0.6655], ["O", 0.8357, 0.6558, 0.5828], ["O", 0.1808, 0.1674, 0.7501], ["O", 0.1887, 0.3491, 0.966], ["O", 0.6731, 0.8429, 0.9672], ["O", 0.6285, 0.3794, 0.6824], ["Nb", 0.6601, 0.1494, 0.6037], ["O", 0.1533, 0.8392, 0.5814], ["O", 0.9752, 0.9936, 0.5804], ["O", 0.0165, 0.3012, 0.696], ["O", 0.4218, 0.9021, 0.8552], ["O", 0.4956, 0.0484, 0.795], ["Y", 0.0484, 0.3853, 0.6162], ["O", 0.1581, 0.4103, 0.8001], ["Nb", 0.4719, 0.6565, 0.9408], ["O", 0.4237, 0.7233, 0.7551], ["Nb", 0.4634, 0.1382, 0.939], ["O", 0.7148, 0.2928, 0.7557], ["O", 0.6565, 0.3476, 0.9677], ["O", 0.2848, 0.8823, 0.7347], ["O", 0.3487, 0.1521, 0.9668], ["O", 0.8214, 0.1638, 0.5808], ["O", 0.1515, 0.8138, 0.9672], ["Nb", 0.5318, 0.1602, 0.7598], ["O", 0.6755, 0.0091, 0.6241], ["O", 0.9862, 0.8159, 0.9245], ["O", 0.9496, 0.1492, 0.6249], ["O", 0.5796, 0.8694, 0.6989], ["Nb", 0.0999, 0.2447, 0.7755], ["O", 0.0039, 0.5226, 0.967], ["O", 0.5174, 0.0211, 0.9668], ["O", 0.0377, 0.0879, 0.7996], ["O", 0.8059, 0.3326, 0.6223], ["O", 0.3095, 0.6937, 0.6991], ["Nb", 0.2584, 0.5798, 0.7781], ["O", 0.214, 0.8563, 0.6363], ["Nb", 0.6635, 0.487, 0.9405], ["O", 0.6912, 0.1581, 0.6789], ["O", 0.9855, 0.9163, 0.6282], ["Nb", 0.7688, 0.486, 0.6088], ["Nb", 0.3708, 0.9082, 0.8198], ["O", 0.1955, 0.3381, 0.6455], ["Nb", 0.3771, 0.3243, 0.7418], ["O", 0.1775, 0.3485, 0.5844], ["Nb", 0.1564, 0.2766, 0.6803], ["Nb", 0.8576, 0.8511, 0.9414], ["Nb", 0.8538, 0.9718, 0.6106], ["Nb", 0.6963, 0.5322, 0.7064], ["O", 0.83, 0.6701, 0.9676], ["O", 0.671, 0.327, 0.5801], ["O", 0.2934, 0.4336, 0.7595], ["Y", 0.3611, 0.8105, 0.8961], ["O", 0.5316, 0.8528, 0.926], ["O", 0.3449, 0.197, 0.6648], ["O", 0.4523, 0.2782, 0.7735], ["O", 0.3526, 0.9943, 0.9167], ["O", 0.5754, 0.0326, 0.7375], ["O", 0.8347, 0.5265, 0.9254], ["Nb", 0.6944, 0.0334, 0.9413], ["Nb", 0.5123, 0.1927, 0.6645], ["O", 0.0025, 0.7902, 0.7759], ["O", 0.6731, 0.8524, 0.5818], ["Nb", 0.0324, 0.6673, 0.9407], ["O", 0.0111, 0.8881, 0.7214], ["O", 0.1521, 0.6779, 0.9148], ["Y", 0.8154, 0.2098, 0.7229], ["O", 0.3649, 0.5967, 0.9116], ["O", 0.4499, 0.8128, 0.6467], ["O", 0.6664, 0.668, 0.9277], ["O", 0.9227, 0.6259, 0.6305], ["Nb", 0.0301, 0.9029, 0.8053], ["O", 0.126, 0.7798, 0.6875], ["Nb", 0.6306, 0.9685, 0.6668], ["O", 0.9925, 0.5004, 0.5836], ["O", 0.5135, 0.5178, 0.9663], ["O", 0.3184, 0.7249, 0.807], ["Nb", 0.4275, 0.8318, 0.7258]]}, "structure_after_r2scan": {"lattice_angstrom": [[9.228, 5.328, 0.0], [-9.228, 5.328, 0.0], [0.0, 0.0, 49.948]], "sites_fractional": [["Si", 0.9976, 0.4974, 0.5503], ["Si", 0.1639, 0.8328, 0.5486], ["Si", 0.9953, 0.999, 0.5478], ["Si", 0.1677, 0.3328, 0.5504], ["Si", 0.3352, 0.6698, 0.5492], ["Si", 0.3314, 0.1656, 0.5496], ["Si", 0.4997, 0.505, 0.5495], ["Si", 0.6675, 0.8351, 0.5485], ["Si", 0.499, 0.0004, 0.5471], ["Si", 0.664, 0.3303, 0.547], ["Si", 0.8315, 0.6626, 0.549], ["Si", 0.8309, 0.1654, 0.5479], ["C", 0.1655, 0.6658, 0.5374], ["C", 0.331, 0.9989, 0.5363], ["C", 0.1649, 0.1657, 0.5366], ["C", 0.3321, 0.5011, 0.5367], ["C", 0.5003, 0.8338, 0.5359], ["C", 0.4985, 0.3354, 0.5367], ["C", 0.6676, 0.6679, 0.5365], ["C", 0.831, 0.0003, 0.5353], ["C", 0.6655, 0.166, 0.5349], ["C", 0.8327, 0.4981, 0.5361], ["C", 0.9971, 0.8315, 0.5364], ["C", 0.0003, 0.3327, 0.5371], ["Si", 0.1664, 0.666, 0.4989], ["Si", 0.3325, 0.9997, 0.4984], ["Si", 0.1664, 0.1667, 0.4987], ["Si", 0.3329, 0.5, 0.4988], ["Si", 0.5001, 0.8331, 0.4982], ["Si", 0.4994, 0.334, 0.4986], ["Si", 0.6669, 0.6667, 0.4985], ["Si", 0.8327, 0.0, 0.498], ["Si", 0.6667, 0.1665, 0.4977], ["Si", 0.8335, 0.4997, 0.4984], ["Si", 0.9992, 0.8327, 0.4984], ["Si", 0.0003, 0.3333, 0.4989], ["C", 0.1667, 0.5, 0.4857], ["C", 0.3333, 0.8333, 0.4857], ["C", 0.1667, 1.0, 0.4857], ["C", 0.3333, 0.3333, 0.4857], ["C", 0.5, 0.6667, 0.4857], ["C", 0.5, 0.1667, 0.4857], ["C", 0.6667, 0.5, 0.4857], ["C", 0.8333, 0.8333, 0.4857], ["C", 0.6667, 1.0, 0.4857], ["C", 0.8333, 0.3333, 0.4857], ["C", 0.0, 0.6667, 0.4857], ["C", 0.0, 0.1667, 0.4857], ["Si", 0.1667, 0.5, 0.4478], ["Si", 0.3333, 0.8333, 0.4478], ["Si", 0.1667, 1.0, 0.4478], ["Si", 0.3333, 0.3333, 0.4478], ["Si", 0.5, 0.6667, 0.4478], ["Si", 0.5, 0.1667, 0.4478], ["Si", 0.6667, 0.5, 0.4478], ["Si", 0.8333, 0.8333, 0.4478], ["Si", 0.6667, 1.0, 0.4478], ["Si", 0.8333, 0.3333, 0.4478], ["Si", 0.0, 0.6667, 0.4478], ["Si", 0.0, 0.1667, 0.4478], ["C", 0.1667, 0.6667, 0.4352], ["C", 0.3333, 0.0, 0.4352], ["C", 0.1667, 0.1667, 0.4352], ["C", 0.3333, 0.5, 0.4352], ["C", 0.5, 0.8333, 0.4352], ["C", 0.5, 0.3333, 0.4352], ["C", 0.6667, 0.6667, 0.4352], ["C", 0.8333, 0.0, 0.4352], ["C", 0.6667, 0.1667, 0.4352], ["C", 0.8333, 0.5, 0.4352], ["C", 0.0, 0.8333, 0.4352], ["C", 0.0, 0.3333, 0.4352], ["Si", 0.1667, 0.6667, 0.3974], ["Si", 0.3333, 0.0, 0.3974], ["Si", 0.1667, 0.1667, 0.3974], ["Si", 0.3333, 0.5, 0.3974], ["Si", 0.5, 0.8333, 0.3974], ["Si", 0.5, 0.3333, 0.3974], ["Si", 0.6667, 0.6667, 0.3974], ["Si", 0.8333, 0.0, 0.3974], ["Si", 0.6667, 0.1667, 0.3974], ["Si", 0.8333, 0.5, 0.3974], ["Si", 0.0, 0.8333, 0.3974], ["Si", 0.0, 0.3333, 0.3974], ["C", 1.0, 0.5, 0.3849], ["C", 0.1667, 0.8333, 0.3849], ["C", 0.0, 0.0, 0.3849], ["C", 0.1667, 0.3333, 0.3849], ["C", 0.3333, 0.6667, 0.3849], ["C", 0.3333, 0.1667, 0.3849], ["C", 0.5, 0.5, 0.3849], ["C", 0.6667, 0.8333, 0.3849], ["C", 0.5, 1.0, 0.3849], ["C", 0.6667, 0.3333, 0.3849], ["C", 0.8333, 0.6667, 0.3849], ["C", 0.8333, 0.1667, 0.3849], ["Si", 1.0, 0.5, 0.347], ["Si", 0.1667, 0.8333, 0.347], ["Si", 0.0, 0.0, 0.347], ["Si", 0.1667, 0.3333, 0.347], ["Si", 0.3333, 0.6667, 0.347], ["Si", 0.3333, 0.1667, 0.347], ["Si", 0.5, 0.5, 0.347], ["Si", 0.6667, 0.8333, 0.347], ["Si", 0.5, 1.0, 0.347], ["Si", 0.6667, 0.3333, 0.347], ["Si", 0.8333, 0.6667, 0.347], ["Si", 0.8333, 0.1667, 0.347], ["C", 0.1667, 0.6667, 0.3344], ["C", 0.3333, 0.0, 0.3344], ["C", 0.1667, 0.1667, 0.3344], ["C", 0.3333, 0.5, 0.3344], ["C", 0.5, 0.8333, 0.3344], ["C", 0.5, 0.3333, 0.3344], ["C", 0.6667, 0.6667, 0.3344], ["C", 0.8333, 0.0, 0.3344], ["C", 0.6667, 0.1667, 0.3344], ["C", 0.8333, 0.5, 0.3344], ["C", 0.0, 0.8333, 0.3344], ["C", 0.0, 0.3333, 0.3344], ["H", 0.1667, 0.6667, 0.313], ["H", 0.3333, 0.0, 0.313], ["H", 0.1667, 0.1667, 0.313], ["H", 0.3333, 0.5, 0.313], ["H", 0.5, 0.8333, 0.313], ["H", 0.5, 0.3333, 0.313], ["H", 0.6667, 0.6667, 0.313], ["H", 0.8333, 0.0, 0.313], ["H", 0.6667, 0.1667, 0.313], ["H", 0.8333, 0.5, 0.313], ["H", 0.0, 0.8333, 0.313], ["H", 0.0, 0.3333, 0.313], ["Si", 0.0013, 0.5005, 0.9995], ["Si", 0.1651, 0.8303, 0.9998], ["Si", 0.9997, 0.9993, 0.0009], ["Si", 0.1704, 0.3354, 0.9968], ["Si", 0.3354, 0.6658, 0.0007], ["Si", 0.3325, 0.1646, 0.9993], ["Si", 0.4984, 0.5009, 1.0], ["Si", 0.6686, 0.8358, 0.0008], ["Si", 0.502, 0.0029, 0.0001], ["Si", 0.666, 0.336, 0.0007], ["Si", 0.8334, 0.6677, 0.001], ["Si", 0.8354, 0.1684, 0.0012], ["C", 0.1682, 0.6662, 0.0123], ["C", 0.333, 0.9982, 0.0118], ["C", 0.1673, 0.1659, 0.0115], ["C", 0.3348, 0.5009, 0.0127], ["C", 0.5017, 0.8363, 0.0122], ["C", 0.4979, 0.3335, 0.0121], ["C", 0.6667, 0.6677, 0.0125], ["C", 0.8342, 0.001, 0.0132], ["C", 0.6673, 0.1694, 0.0125], ["C", 0.8339, 0.501, 0.0124], ["C", 0.0006, 0.8327, 0.0129], ["C", 0.0018, 0.3348, 0.0117], ["Si", 0.1669, 0.6662, 0.0503], ["Si", 0.3329, 0.9993, 0.0501], ["Si", 0.167, 0.1668, 0.0497], ["Si", 0.3333, 0.4997, 0.0502], ["Si", 0.5002, 0.8339, 0.0504], ["Si", 0.4989, 0.3333, 0.0503], ["Si", 0.6663, 0.6668, 0.0505], ["Si", 0.8336, 0.0001, 0.0508], ["Si", 0.6667, 0.1673, 0.0505], ["Si", 0.8334, 0.4999, 0.0504], ["Si", 0.0003, 0.8332, 0.0506], ["Si", 0.0008, 0.3339, 0.0498], ["C", 0.1667, 0.5, 0.0629], ["C", 0.3333, 0.8333, 0.0629], ["C", 0.1667, 1.0, 0.0629], ["C", 0.3333, 0.3333, 0.0629], ["C", 0.5, 0.6667, 0.0629], ["C", 0.5, 0.1667, 0.0629], ["C", 0.6667, 0.5, 0.0629], ["C", 0.8333, 0.8333, 0.0629], ["C", 0.6667, 1.0, 0.0629], ["C", 0.8333, 0.3333, 0.0629], ["C", 0.0, 0.6667, 0.0629], ["C", 0.0, 0.1667, 0.0629], ["Si", 0.1667, 0.5, 0.1008], ["Si", 0.3333, 0.8333, 0.1008], ["Si", 0.1667, 1.0, 0.1008], ["Si", 0.3333, 0.3333, 0.1008], ["Si", 0.5, 0.6667, 0.1008], ["Si", 0.5, 0.1667, 0.1008], ["Si", 0.6667, 0.5, 0.1008], ["Si", 0.8333, 0.8333, 0.1008], ["Si", 0.6667, 1.0, 0.1008], ["Si", 0.8333, 0.3333, 0.1008], ["Si", 0.0, 0.6667, 0.1008], ["Si", 0.0, 0.1667, 0.1008], ["C", 0.1667, 0.6667, 0.1134], ["C", 0.3333, 0.0, 0.1134], ["C", 0.1667, 0.1667, 0.1134], ["C", 0.3333, 0.5, 0.1134], ["C", 0.5, 0.8333, 0.1134], ["C", 0.5, 0.3333, 0.1134], ["C", 0.6667, 0.6667, 0.1134], ["C", 0.8333, 0.0, 0.1134], ["C", 0.6667, 0.1667, 0.1134], ["C", 0.8333, 0.5, 0.1134], ["C", 0.0, 0.8333, 0.1134], ["C", 0.0, 0.3333, 0.1134], ["Si", 0.1667, 0.6667, 0.1512], ["Si", 0.3333, 0.0, 0.1512], ["Si", 0.1667, 0.1667, 0.1512], ["Si", 0.3333, 0.5, 0.1512], ["Si", 0.5, 0.8333, 0.1512], ["Si", 0.5, 0.3333, 0.1512], ["Si", 0.6667, 0.6667, 0.1512], ["Si", 0.8333, 0.0, 0.1512], ["Si", 0.6667, 0.1667, 0.1512], ["Si", 0.8333, 0.5, 0.1512], ["Si", 0.0, 0.8333, 0.1512], ["Si", 0.0, 0.3333, 0.1512], ["C", 1.0, 0.5, 0.1637], ["C", 0.1667, 0.8333, 0.1637], ["C", 0.0, 0.0, 0.1637], ["C", 0.1667, 0.3333, 0.1637], ["C", 0.3333, 0.6667, 0.1637], ["C", 0.3333, 0.1667, 0.1637], ["C", 0.5, 0.5, 0.1637], ["C", 0.6667, 0.8333, 0.1637], ["C", 0.5, 1.0, 0.1637], ["C", 0.6667, 0.3333, 0.1637], ["C", 0.8333, 0.6667, 0.1637], ["C", 0.8333, 0.1667, 0.1637], ["Si", 1.0, 0.5, 0.2016], ["Si", 0.1667, 0.8333, 0.2016], ["Si", 0.0, 0.0, 0.2016], ["Si", 0.1667, 0.3333, 0.2016], ["Si", 0.3333, 0.6667, 0.2016], ["Si", 0.3333, 0.1667, 0.2016], ["Si", 0.5, 0.5, 0.2016], ["Si", 0.6667, 0.8333, 0.2016], ["Si", 0.5, 1.0, 0.2016], ["Si", 0.6667, 0.3333, 0.2016], ["Si", 0.8333, 0.6667, 0.2016], ["Si", 0.8333, 0.1667, 0.2016], ["C", 0.1667, 0.6667, 0.2143], ["C", 0.3333, 0.0, 0.2143], ["C", 0.1667, 0.1667, 0.2143], ["C", 0.3333, 0.5, 0.2143], ["C", 0.5, 0.8333, 0.2143], ["C", 0.5, 0.3333, 0.2143], ["C", 0.6667, 0.6667, 0.2143], ["C", 0.8333, 0.0, 0.2143], ["C", 0.6667, 0.1667, 0.2143], ["C", 0.8333, 0.5, 0.2143], ["C", 0.0, 0.8333, 0.2143], ["C", 0.0, 0.3333, 0.2143], ["H", 0.1667, 0.6667, 0.2357], ["H", 0.3333, 0.0, 0.2357], ["H", 0.1667, 0.1667, 0.2357], ["H", 0.3333, 0.5, 0.2357], ["H", 0.5, 0.8333, 0.2357], ["H", 0.5, 0.3333, 0.2357], ["H", 0.6667, 0.6667, 0.2357], ["H", 0.8333, 0.0, 0.2357], ["H", 0.6667, 0.1667, 0.2357], ["H", 0.8333, 0.5, 0.2357], ["H", 0.0, 0.8333, 0.2357], ["H", 0.0, 0.3333, 0.2357], ["O", 0.3565, 0.685, 0.5822], ["O", 0.878, 0.7338, 0.824], ["O", 0.5132, 0.0138, 0.5798], ["Nb", 0.4868, 0.6826, 0.609], ["O", 0.0661, 0.0021, 0.6873], ["Nb", 0.0646, 0.7918, 0.6156], ["O", 0.9751, 0.1827, 0.7517], ["O", 0.5934, 0.4395, 0.7299], ["O", 0.8196, 0.152, 0.9684], ["O", 0.5196, 0.3235, 0.9222], ["O", 0.5074, 0.1174, 0.6316], ["O", 0.1323, 0.5328, 0.6459], ["Y", 0.0406, 0.634, 0.7353], ["O", 0.1991, 0.8495, 0.8162], ["O", 0.334, 0.1687, 0.5816], ["O", 0.8238, 0.9856, 0.9231], ["Y", 0.2214, 0.9469, 0.7075], ["Y", 0.3671, 0.3242, 0.6109], ["O", 0.8135, 0.9343, 0.7238], ["O", 0.6103, 0.4362, 0.6242], ["O", 0.3534, 0.6694, 0.9677], ["O", 0.7598, 0.6475, 0.6878], ["O", 0.9779, 0.9741, 0.9682], ["O", 0.3699, 0.5189, 0.6256], ["O", 0.3236, 0.308, 0.7047], ["O", 0.817, 0.9209, 0.6681], ["O", 0.6712, 0.773, 0.6293], ["O", 0.3905, 0.9109, 0.6844], ["Nb", 0.8765, 0.8513, 0.7004], ["O", 0.6505, 0.1531, 0.9235], ["O", 0.4999, 0.5227, 0.5824], ["O", 0.8625, 0.4518, 0.7137], ["O", 0.1167, 0.509, 0.76], ["O", 0.4483, 0.1287, 0.7232], ["Nb", 0.2314, 0.696, 0.6652], ["O", 0.829, 0.6428, 0.5822], ["O", 0.2003, 0.105, 0.7439], ["O", 0.1858, 0.3445, 0.9658], ["O", 0.6718, 0.8407, 0.967], ["O", 0.6229, 0.3087, 0.6776], ["Nb", 0.6523, 0.1361, 0.6051], ["O", 0.1532, 0.8304, 0.5815], ["O", 0.9699, 0.9887, 0.5801], ["O", 0.0192, 0.2366, 0.6922], ["O", 0.4098, 0.851, 0.8532], ["O", 0.4907, 0.9779, 0.792], ["Y", 0.0416, 0.3655, 0.6136], ["O", 0.1594, 0.3332, 0.796], ["Nb", 0.4726, 0.6559, 0.9413], ["O", 0.4166, 0.65, 0.7509], ["Nb", 0.4634, 0.1357, 0.939], ["O", 0.7249, 0.2217, 0.7526], ["O", 0.6567, 0.3452, 0.9674], ["O", 0.2756, 0.8099, 0.7357], ["O", 0.3466, 0.1493, 0.9664], ["O", 0.8176, 0.157, 0.5811], ["O", 0.151, 0.8133, 0.9669], ["Nb", 0.5395, 0.0958, 0.7569], ["O", 0.6832, 0.0061, 0.6245], ["O", 0.9828, 0.813, 0.9239], ["O", 0.9526, 0.134, 0.6244], ["O", 0.5618, 0.7798, 0.6942], ["Nb", 0.1113, 0.1741, 0.7701], ["O", 0.0027, 0.5192, 0.9667], ["O", 0.5168, 0.0179, 0.9664], ["O", 0.0327, 0.0062, 0.7918], ["O", 0.8021, 0.3191, 0.622], ["O", 0.2853, 0.6271, 0.6975], ["Nb", 0.2633, 0.5114, 0.7765], ["O", 0.2132, 0.8356, 0.6382], ["Nb", 0.6626, 0.4841, 0.9406], ["O", 0.6673, 0.0697, 0.6774], ["O", 0.9735, 0.8901, 0.6265], ["Nb", 0.7747, 0.4777, 0.6079], ["Nb", 0.3667, 0.8411, 0.8169], ["O", 0.21, 0.2657, 0.6457], ["Nb", 0.401, 0.2788, 0.7382], ["O", 0.1755, 0.3358, 0.5831], ["Nb", 0.1657, 0.2094, 0.6802], ["Nb", 0.8565, 0.8486, 0.9415], ["Nb", 0.848, 0.9582, 0.6104], ["Nb", 0.7117, 0.4656, 0.7005], ["O", 0.8306, 0.6688, 0.9674], ["O", 0.6663, 0.3174, 0.5802], ["O", 0.3126, 0.3699, 0.7585], ["Y", 0.3586, 0.7993, 0.8958], ["O", 0.5305, 0.8503, 0.9259], ["O", 0.328, 0.1172, 0.6731], ["O", 0.4653, 0.2171, 0.77], ["O", 0.3564, 0.9936, 0.9162], ["O", 0.5684, 0.9639, 0.7331], ["O", 0.8335, 0.5241, 0.9252], ["Nb", 0.6944, 0.032, 0.9416], ["Nb", 0.4913, 0.1058, 0.6688], ["O", 0.9795, 0.6947, 0.7733], ["O", 0.6703, 0.8376, 0.5815], ["Nb", 0.0306, 0.6653, 0.9412], ["O", 0.9883, 0.8055, 0.7235], ["O", 0.1503, 0.6748, 0.9153], ["Y", 0.8158, 0.1396, 0.7178], ["O", 0.366, 0.5932, 0.9121], ["O", 0.4391, 0.7733, 0.6426], ["O", 0.6658, 0.6652, 0.9276], ["O", 0.9308, 0.6105, 0.6301], ["Nb", 0.0134, 0.8189, 0.8007], ["O", 0.1049, 0.7182, 0.6877], ["Nb", 0.6285, 0.8842, 0.6626], ["O", 0.9877, 0.4899, 0.583], ["O", 0.5136, 0.5153, 0.9663], ["O", 0.3244, 0.6581, 0.805], ["Nb", 0.419, 0.7642, 0.7224]]}, "definitions": "The barrier for holes is the channel's valence edge less the insulator's, and that for electrons is the insulator's conduction edge less the channel's. By our own rule, the glass's valence edge passes over one filled level for every 20 anions, which in oxides usually puts it 0.2 to 0.7 eV under the highest, and with nitrogen can put it further. Its conduction edge passes over up to as many empty levels that are spread over fewer than ten atoms.", "run_times": ["r²SCAN and HSE06 on the channel's crystal (8 atoms): 8 s on 16 vCPUs (Intel Xeon).", "melt, quench and vibrations of the glass with PET-MAD, 6 runs (99 atoms): 2,454 to 2,585 s each on 4 vCPUs (AMD EPYC).", "r²SCAN relaxation of the glass in the DFT code, 6 runs (99 atoms): 217 to 1,347 s each on 16 vCPUs (AMD EPYC, Intel Xeon).", "levels of the glass in the DFT code, once with HSE06 and twice with dielectric-dependent PBE0, 6 runs (99 atoms): 314 to 1,065 s each on 16 vCPUs (AMD EPYC, Intel Xeon).", "melt and quench of the insulator on the channel with PET-MAD, 10 runs (279 atoms): 1,115 to 1,796 s each on 16 vCPUs (AMD EPYC).", "r²SCAN relaxation of the stack in the DFT code, 10 runs (375 atoms): 280 to 901 s each on 16 vCPUs (Intel Xeon)."]}